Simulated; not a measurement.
{"formula": "V3C", "space_group": "Cmcm", "property": "Bader charges", "method": {"name": "r²SCAN, with Bader's analysis of the density", "program": "our DFT code", "known_error": "In our tests on over 100 crystals, our DFT code's and VASP's mean charges of an element differed by 0.01 e in the median, and by about 0.3 e at most, in perchlorates, where our DFT code's match a calculation with all the electrons."}, "notes": ["Sites are numbered by element in the order of the structure's list, and are given only where an element's atoms differ by 0.05 e or more.", "A Bader charge is not an oxidation state: in a salt it's usually smaller, and in an alloy it also counts how the atoms share the space.", "Our own script averages the atoms' charges, and gives any maximum of the density on a bond between two like atoms of a non-metal or metalloid to those atoms.", "Electrons between the atoms, as in an electride, count as an atom's unless the density has a maximum there."], "values": {"mean_charges_e": {"V": 0.61, "C": -1.82}, "charges_of_unlike_sites_e": {"V1": 0.66, "V2": 0.58}, "mean_basin_volumes_Å3": {"V": 10.7, "C": 10.7}}, "structure": {"cell": {"a": 2.979, "b": 8.471, "c": 6.797}, "sites": [["V", "4c", 0, 0.0465, 0.25], ["V", "8f", 0, 0.3498, 0.0568], ["C", "4c", 0, 0.7574, 0.25]], "relaxed_in": "r²SCAN", "starting_structure": "a calculated one from the Alexandria database"}, "ground_state": {"method": "r²SCAN", "program": "our DFT code", "energy_above_hull_meV_per_atom": 29, "magnetic_order": "none"}, "run_times": {"this_property": ["Our DFT code, r²SCAN single point with Bader charges (8 atoms, 960 k-points): 32 s on 4 vCPUs (AMD EPYC)."]}}